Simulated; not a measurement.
{"formula": "In2VO5", "space_group": "Cmcm", "property": "band gap and magnetic moments under pressure", "method": {"name": "r²SCAN+U (U = 1 eV on V), from cells of slightly less and more volume with the shape and atoms relaxed, at 0 K", "program": "dft", "known_error": "In our tests of r²SCAN on nine mostly stiff crystals without moments, the gap's dE/d ln V was on average 1.0 eV from the measured one and its dE/dP 7 meV per GPa, though a soft crystal's error per GPa can be many times that, and those tests say nothing of a magnet's slopes."}, "notes": ["The remaining notes are on the crystal's structure and ground state.", "r²SCAN+U can choose the wrong magnetic order, or give one to a crystal that really has none.", "A U can give moments to a compound with one d electron that really has none, as it does the metal SrVO₃, and VO₂, whose ions really pair."], "caution": "Some of these results are doubtful; see the notes after them.", "structure": {"cell": {"a": 3.791, "b": 10.731, "c": 10.344}, "sites": [["In", "8f", 0, 0.1393, 0.0665], ["V", "4c", 0, 0.8334, 0.25], ["O", "4c", 0, 0.2854, 0.25], ["O", "8f", 0, 0.0492, 0.6211], ["O", "8f", 0, 0.2926, 0.5933]], "relaxed_in": "r²SCAN+U (U = 1 eV on V)", "starting_structure": "a calculated one from the Alexandria database"}, "values": {"gap_slope_with_pressure_meV_per_GPa": -6.3, "gap_slope_with_log_volume_eV": 1.06, "least_direct_gap_slope_with_log_volume_eV": 1.03, "log_moment_slope_with_log_volume": 0.51, "hydrostatic_bulk_modulus_GPa": 167}, "ground_state": {"method": "r²SCAN+U", "program": "dft", "energy_above_hull_meV_per_atom": 92, "band_gap_eV": 1.14, "magnetic_order": "antiferromagnetic"}, "notes_on_the_results": {"notes": ["With 2% less and more volume (steps of 0.02 in ln V), and the shape and atoms relaxed, in the same magnetic order, the pressure changes by +3.53 and −3.17 GPa, which is a bulk modulus of 167 GPa. Each 1% of volume changes a by 0.14%, b by 0.37% and c by 0.50%.", "The r²SCAN+U gap changes by −23 meV when squeezed and by +19 meV when stretched, so dE/d ln V is 1.06 eV and dE/dP is −6.3 meV per GPa.", "The least direct gap changes by −21 meV when squeezed and by +20 meV when stretched, so its dE/d ln V is 1.03 eV and its dE/dP is −6.2 meV per GPa.", "The integral of the spin density's size, which is 0.16 μB per atom, changes by −1.00% when squeezed and by +1.04% when stretched, so d ln m/d ln V is 0.51.", "A small strain leads to a lower energy, so the structure may be unstable, and these results are for it with its symmetry kept.", "The remaining notes are on the crystal's structure and ground state.", "Another structure of this formula, one from the Materials Project in space group Pna2_1, lies 92 meV per atom below the crystal."]}, "run_times": {"this_property": ["r²SCAN+U relaxation in a fixed cell, 8 runs (32 atoms, 90 k-points, spin-polarised): from 28 s (2 steps) to 57 s (5 steps) on 16 vCPUs (AMD EPYC), summing to 5.7 min.", "r²SCAN+U single point with band energies, 3 runs (32 atoms, 90 k-points, spin-polarised): from 26 s (bands at 26 k-points) to 37 s (bands at 38 k-points) on 16 vCPUs (AMD EPYC), summing to 95 s.", "Together these used 1.9 vCPU-hours."]}}